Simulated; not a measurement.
{"formula": "Fe2NbAl", "space_group": "Fm-3m", "property": "surface energy and band edges", "of": {"face": "(1 0 0)", "terminations": ["2 Fe, with NbAl at 1.47 Å beneath it as cut", "NbAl, with 2 Fe at 1.47 Å beneath it as cut"]}, "method": {"name": "r²SCAN on a slab, with HSE06 for the band edges that are marked so", "program": "dft", "known_error": "We haven't tested such a face's values against measurement."}, "notes": ["The slab has no spin, so any moment that Fe would take up at the face is left out.", "The surface stress is rough: in our test on one face of a metal, it went from 0.8 to 1.9 N/m with the mesh and the thickness.", "The cut breaks 23.2 Fe–Al (2.54 Å), 23.2 Fe–Nb (2.54 Å), 11.6 Fe–Fe (2.94 Å) and 11.6 Nb–Al (2.94 Å) bonds per nm², for the two new faces together.", "The slab's two sides differ, so its energy and stress are their means, and any pair of numbers is in the order of the terminations.", "The slab is bare and stoichiometric. A learned potential (PET-OMat) chose its cut and starting positions, from which r²SCAN relaxed it, with its middle held. A reconstruction may have been missed.", "The remaining notes are on the crystal's structure and ground state.", "r²SCAN puts the magnetic metals Cr, Fe and Co too low in energy beside many of their compounds, so one that has been made can seem unstable, most of all where that element is among its competing phases.", "In an intermetallic compound, boride, carbide or silicide of a transition metal, the gap in r²SCAN can be too wide as well as too narrow."], "caution": "Some of these results are doubtful; see the notes after them.", "values": {"mean_surface_energy_J_per_m2": 3.56, "ionisation_energy_eV": null, "electron_affinity_eV": null, "mean_tensile_surface_stress_averaged_over_directions_N_per_m": 3.8, "outer_atoms_move_out_from_slab_middle_A": [{"Fe": -0.18}, {"Nb": 0.0, "Al": 0.04}]}, "structure": {"cell": {"a": 5.875}, "sites": [["Fe", "8c", 0.25, 0.25, 0.25], ["Nb", "4a", 0, 0, 0], ["Al", "4b", 0.5, 0.5, 0.5]], "relaxed_in": "r²SCAN", "starting_structure": "a calculated one from the Open Quantum Materials Database", "slab": {"atoms": 28, "thickness_A": 20.6, "surface_cell": {"a": 4.15, "b": 4.15, "gamma": 90.0}}}, "ground_state": {"method": "r²SCAN", "program": "dft", "energy_above_hull_meV_per_atom": 18, "magnetic_order": "none"}, "notes_on_the_results": {"notes": ["Once relaxed, the slab seems to have an electric field inside, which tilts its levels from one face to the other. So its levels are unreliable, and aren't given as values.", "The slab has no gap, because its faces have states of their own or charge passes between them. Moments or a larger reconstruction could open a gap and lower the energy.", "Another cut of this face gives 3.62 J/m²."]}, "run_times": {"this_property": ["The learned potential PET-OMat, first guess at the structure, which DFT may not use (4 atoms): 12 s on 4 vCPUs (AMD EPYC).", "The learned potential PET-OMat, screening and relaxations of candidate slabs, 3 runs (at most 128 atoms): from 31 s (1 face) to 80 s (7 faces) on 16 vCPUs (AMD EPYC), summing to 2.5 min.", "r²SCAN relaxation in a fixed cell, 12 runs (cell with vacuum): from 10 s (20 atoms, 36 k-points, 6 steps) to 72 s (56 atoms, 45 k-points, 2 steps) on 16 vCPUs, summing to 6.3 min.", "r²SCAN single point, 12 runs: from 11 s (40 atoms, 15 k-points, cell with vacuum) to 1.7 min (56 atoms, 91 k-points, cell with vacuum) on 16 vCPUs, summing to 8.8 min.", "r²SCAN single point, 10 runs: from 8 s (4 atoms, 490 k-points) to 66 s (4 atoms, 4,160 k-points) on 4 vCPUs (Intel Xeon), summing to 4.3 min.", "HSE06 single point with band energies (4 atoms, 7×7×7 k-mesh, bands at 1 k-point): 14 s on 16 vCPUs (Intel Xeon).", "r²SCAN single point with band energies (4 atoms, 7×7×7 k-mesh, bands at 1 k-point): 5 s on 4 vCPUs (Intel Xeon).", "r²SCAN single point with band energies (56 atoms, 91 k-points, bands at 26 k-points, cell with vacuum): 2.5 min on 16 vCPUs (Intel Xeon).", "HSE06 single point, 4 runs (cell with vacuum): from 61 s (20 atoms, 25 k-points) to 3.0 min (40 atoms, 15 k-points) on 16 vCPUs (Intel Xeon), summing to 7.2 min.", "Together these used 7.7 vCPU-hours.", "These runs were for 4 cuts of its faces together."]}}